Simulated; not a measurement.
{"formula": "Fe2Ni2Ga", "space_group": "R-3m", "property": "plasma frequency and Fermi velocity", "method": {"name": "r²SCAN", "program": "The DFT code and BoltzTraP2 26.3.1", "known_error": "In our tests on 28 metals, its plasma frequencies missed the measured ones by 13% in the median and were mostly too high, most of all in the magnets Fe and FeSn, at 1.7 and 2.6 times the measured."}, "notes": ["BoltzTraP2 interpolated the bands from 2480 irreducible k-points. The sums over the Fermi surface are at 300 K, without spin–orbit coupling. The plasma frequency is Drude's, unscreened. All electrons are taken to have one mean free path λ, which isn't calculated. Correlations that make electrons heavier are left out.", "These are the figures of the magnetic order that is given, and can change much with that order.", "The remaining notes are on the crystal's structure and ground state.", "r²SCAN puts the magnetic metals Cr, Fe and Co too low in energy beside many of their compounds, so one that has been made can seem unstable, most of all where that element is among its competing phases.", "r²SCAN can give a metal moments that are too large, or that the real one lacks, and can choose the wrong order."], "caution": "The crystal's structure or ground state is in some doubt; see the notes after the results.", "structure": {"cell": {"a": 3.999, "c": 12.624}, "sites": [["Fe", "6c", 0, 0, 0.2019], ["Ni", "6c", 0, 0, 0.3993], ["Ga", "3a", 0, 0, 0]], "relaxed_in": "r²SCAN", "starting_structure": "a calculated one from the Alexandria database"}, "values": {"plasma_frequency_eV": 5.93, "rms_fermi_velocity_1e5_m_per_s": 4.21, "resistivity_times_mean_free_path_1e-16_ohm_m2": 8.62, "lowest_plasma_frequency_eV": 5.6, "highest_plasma_frequency_eV": 6.09, "resistivity_times_mean_free_path_along_best_axis_1e-16_ohm_m2": 8.56, "resistivity_times_mean_free_path_along_worst_axis_1e-16_ohm_m2": 8.73, "spin_polarisation_of_current_percent": 70}, "ground_state": {"method": "r²SCAN", "program": "dft", "energy_above_hull_meV_per_atom": 50, "magnetic_order": "ferromagnetic"}, "notes_on_the_results": {"notes": ["The plasma frequency is 6.09 eV in the ab plane and 5.60 along c, with a root mean square of 5.93.", "The resistivity times λ is 8.56 × 10⁻¹⁶ Ω m² in the ab plane and 8.73 along c, with a harmonic mean of 8.62.", "The mean plasma frequency is 5.47 eV for the majority spin and 2.29 eV for the minority spin, which add in squares. In these sums the two spins have 0.16 and 0.72 states per eV and atom, with root-mean-square velocities of 9.11 and 1.80 × 10⁵ m/s. With one relaxation time, the current's spin polarisation is 70%, in favour of the majority spin.", "The remaining notes are on the crystal's structure and ground state.", "The crystal's relaxation moved far from the starting structure.", "The crystal's relaxation began in space group C2/m with 5 atoms in the primitive cell, and ended within 0.03 Å of the higher symmetry of space group R-3m."]}, "run_times": {"this_property": ["r²SCAN single point with band energies, 9 runs (5 atoms, 1,470 k-points, spin-polarised): from 16 s (bands at 320 k-points) to 22 s (bands at 476 k-points) on 16 vCPUs (AMD EPYC), summing to 2.7 min.", "BoltzTraP2, band interpolation and Boltzmann transport, 3 runs (5 atoms, 10 bands): from 27 s (368 irreducible k-points) to 61 s (2,480 irreducible k-points) on 4 vCPUs (AMD EPYC), summing to 2.0 min.", "Together these used 51 vCPU-minutes."]}}